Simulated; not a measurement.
{"formula": "YSc3Te2", "space_group": "C2/m", "property": "relaxed structure and formation energy", "method": {"name": "r²SCAN+rVV10", "program": "dft", "known_error": "On compounds with a large volume per atom in our tests, it missed measured formation enthalpies by 0.06 eV per atom and volumes by 1.7% on average. Its competing phases and elements may have used any of our builds. Put on one zero, their energies agreed within 0.13 meV per atom in nine of ten, but about one magnetic run in fifty ended in another state."}, "notes": ["A learned potential took the relaxation's first steps, and DFT finished it. No distortion of lower symmetry was looked for, except any that an order of spins or orbitals brings, so the crystal may be unstable against one.", "The values with spin–orbit coupling rest on a further run, with no atom moved and the spins started along c. All the others leave it out.", "The hull is built from a list of measured and predicted phases of these elements, in the same method. Most of those were relaxed by a learned potential and then loosely by DFT, which in a few left the potential's cell as it was.", "In our tests the cohesive energies of 22 transition metals missed by 0.4 eV per atom on average, and a compound carries its elements' errors in proportion.", "The states at the Fermi level are averaged over about 0.1 eV.", "A label such as Sc1 counts that element's sites, in the structure's order.", "The formation energy is relative to hcp Y (ferromagnetic in r²SCAN+rVV10, unlike the real metal; the moments lower that metal by about 40 meV per Y atom), hcp Sc (ferromagnetic in r²SCAN+rVV10, unlike the real metal; the moments lower that metal by about 40 meV per Sc atom) and trigonal Te.", "Our list of phases has no other structure of this formula, so none was compared.", "r²SCAN+rVV10 can give a metal moments that are too large, or that the real one lacks, and can choose the wrong order."], "caution": "Some of these results are doubtful; see the notes after them.", "structure": {"cell": {"a": 15.13, "b": 4.022, "c": 11.488, "beta": 117.87}, "sites": [["Y", "4i", 0.1344, 0, 0.0632], ["Sc", "4i", 0.0415, 0, 0.3594], ["Sc", "4i", 0.2826, 0, 0.6114], ["Sc", "4i", 0.383, 0, 0.4025], ["Te", "4i", 0.1926, 0, 0.8141], ["Te", "4i", 0.4814, 0, 0.844]], "relaxed_in": "r²SCAN+rVV10", "before_relaxation": {"source": "a calculated one from the Alexandria database", "space_group": "C2/m", "cell": {"a": 15.133, "b": 4.054, "c": 11.361, "beta": 116.4}, "sites": [["Y", "4i", 0.1339, 0, 0.063], ["Sc", "4i", 0.0434, 0, 0.3701], ["Sc", "4i", 0.2845, 0, 0.6117], ["Sc", "4i", 0.3802, 0, 0.3964], ["Te", "4i", 0.1956, 0, 0.8177], ["Te", "4i", 0.4832, 0, 0.8417]]}}, "values": {"formation_energy_eV_per_atom": -0.942, "energy_above_hull_meV_per_atom": 62, "cohesive_energy_eV_per_atom": 4.61, "band_gap_eV": 0.0, "states_at_fermi_level_per_eV_per_atom": 0.43, "unenhanced_sommerfeld_coefficient_mJ_per_K2_per_mol_of_atoms": 1.01, "density_g_per_cm3": 5.15, "volume_Å3_per_atom": 25.75, "magnetic_order": "ferromagnetic", "kind_of_order_is_decided_in_this_method": false, "net_moment_μB_per_formula_unit": 1.12, "formation_energy_with_spin_orbit_eV_per_atom": -0.936, "band_gap_with_spin_orbit_eV": 0.0, "states_at_fermi_level_with_spin_orbit_per_eV_per_atom": 0.42, "dimensions_of_bonding": 3, "is_polar": false, "nearest_neighbours_Å": {"Sc–Te": 2.95, "Y–Te": 3.07}, "neighbours": {"Y": "7 Te at 3.07 to 3.36 Å and 1 Y at 3.62 Å", "Sc1": "3 Te (2 at 2.98 and 1 at 3.15 Å) and 7 Sc at 3.15 to 3.44 Å", "Sc2": "2 Te at 2.95 and 3.20 Å and 8 Sc at 3.03 to 3.44 Å", "Sc3": "2 Te at 2.98 Å and 8 Sc at 3.15 to 3.39 Å", "Te1": "4 Sc (2 at 2.98, 1 at 3.15 and 1 at 3.20 Å) and 3 Y (2 at 3.07 and 1 at 3.36 Å)", "Te2": "3 Sc (1 at 2.95 and 2 at 2.98 Å), 4 Y (2 at 3.16 and 2 at 3.21 Å) and 1 Te at 3.36 Å"}, "shortest_distances_of_other_pairs_Å": {"Y–Sc": 3.9}, "lowest_mixture_of_other_formulas": [{"formula": "Sc8Te3", "space_group": "C2/m", "share_of_atoms": 0.611, "formation_energy_eV_per_atom": -0.78, "structure_is_from": "the Materials Project"}, {"formula": "YTe", "space_group": "P6_3/mmc", "share_of_atoms": 0.222, "formation_energy_eV_per_atom": -1.578, "structure_is_by_analogy": true}, {"formula": "YScTe", "space_group": "P4/nmm", "share_of_atoms": 0.167, "formation_energy_eV_per_atom": -1.057, "structure_is_from": "Alexandria"}], "energy_above_that_mixture_meV_per_atom": 62}, "notes_on_the_results": {"notes": ["Through its 7 Te, Y shares faces with 3 Y and 1 Sc, edges with 4 Y and 4 Sc, and corners with 13 Sc. Through its 3 Te, Sc1 shares a face with 1 Y, an edge with 1 Y, and corners with 6 Y and 7 Sc (Sc–Te–Sc 66 to 106°). Through its 2 Te, Sc2 shares edges with 2 Y, and corners with 3 Y and 5 Sc (Sc–Te–Sc 61 to 106°). Through its 2 Te, Sc3 shares an edge with 1 Y, and corners with 4 Y and 6 Sc (Sc–Te–Sc 61 to 85°).", "The YTe in the mixture lies 35 meV per atom below a measured form, which is in space group Fm-3m (COD 9008769).", "The magnetic order is undecided, since the lowest states are too close to rank with confidence."]}, "run_times": {"relaxation_and_ground_state": ["The learned potential PET-MAD, first guess at the structure, which DFT may not use (12 atoms): 12 s on 4 vCPUs (Intel Xeon).", "r²SCAN+rVV10 single point (12 atoms, 36 k-points, spin-polarised): 26 s on 4 vCPUs (AMD EPYC).", "r²SCAN+rVV10 single point, 31 runs: from 8 s (12 atoms, 144 k-points, light settings) to 2.3 min (24 atoms, 80 k-points, spin-polarised, light settings) on 16 vCPUs, summing to 25 min.", "r²SCAN+rVV10 relaxation, 3 runs (12 atoms, spin-polarised): from 36 s (120 k-points, 7 steps) to 79 s (120 k-points, 5 steps) on 16 vCPUs (AMD EPYC), summing to 3.1 min.", "r²SCAN+rVV10 single point (24 atoms, 80 k-points, spin-polarised, light settings): 4.7 min on 16 vCPUs (AMD EPYC).", "r²SCAN+rVV10 single point with band energies (12 atoms, 288 k-points, bands at 232 k-points, spin-polarised): 59 s on 16 vCPUs (AMD EPYC).", "r²SCAN+rVV10 single point with density of states (12 atoms, 81 k-points, 648-point k-mesh for the density of states, spin-polarised): 22 s on 16 vCPUs (AMD EPYC).", "r²SCAN+rVV10+SOC single point with density of states (12 atoms, 81 k-points, 648-point k-mesh for the density of states): 2.0 min on 16 vCPUs (AMD EPYC).", "Together these used 9.7 vCPU-hours."]}}